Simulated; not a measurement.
{"case": "Ge in place of Si at the interface of CoSi₂(110) on Si(110)", "method": "The results below are calculated by density functional theory, and not measured. Each follows the name of its functional. The learned potential PET-MAD relaxed 232 starting structures. From its lowest, r²SCAN in our DFT code (PAW, 500 eV, Gaussian smearing of 0.1 eV) relaxed 18 to 0.02 eV/Å on a shifted 3×3 k-mesh, and gave the listed sites' values on 6×5. The slab has a dipole correction. Its two ends are held, at the distance that PET-MAD's relaxation or else the clean cell gave, unless r²SCAN's stress across it was over 0.3 GPa and so reset that. HSE06, also in our DFT code, ran on the whole cell at r²SCAN's structures. Its value is its difference from r²SCAN on 4×3, added to r²SCAN's. Taking that on 3×3 instead moves the energies and shifts that are given by up to 0.01 eV. For 4 of HSE06's sites our DFT code warned that a state with a gap or unpaired electrons might lie lower, which wasn't pursued. Band edges are the bulk crystal's in the same functional, placed in the cell by the potential at its atoms. For the lower density, only each region's lowest site, and any undistorted rival of a distorted one, were relaxed again by r²SCAN in a wider cell, with spin where they had it and values on 3×3. The meshes leave a change of under about 0.03 eV between the densities unresolved. A site has spin only where a moment is given. Nothing has spin–orbit coupling.", "check_against_measurements": "This method failed its check against measurements: r²SCAN missed 14 segregation and partition energies at silicides and germanides by 0.46 eV (root mean square), against 0.28 eV for guessing zero, though nearly all of those rest on one study each and about half weren't at equilibrium. Its shifts at the lowest site missed 22 measured changes in the effective barrier, mostly at unknown densities of dopant, by 0.26 eV, against 0.29 eV for guessing no change, and had the right sign for only 11 of the 15 that were 0.1 eV or more. No measurement tested the segregation energy from the semiconductor's interior, which site is lowest, the barriers themselves, or any value in HSE06 or at the lower density.", "numerical_checks": "In 24 cases at contacts, r²SCAN single points in VASP came within 0.08 eV of our DFT code's for one segregation energy each and any shift, and a finer k-mesh moved those by up to 0.04 eV. A longer search found no lower site for that energy but for a form of Se in Si that only a dense sheet can take. A slab thinner by a fifth moved four dopants' energies at one contact by up to 0.07 eV from the semiconductor's interior and 0.13 eV from the metal's.", "limits": "This is one ordered interface at 0 K, with one dopant atom in each cell. It has no steps, dislocations, vacancies, clusters or second phases, which can dominate a real sample, and nothing tests whether so much of the dopant would dissolve.", "interface": "Calculated figures here are r²SCAN's, unless another method is named. CoSi₂ (fluorite type, space group Fm-3m, with a = 5.32 Å before straining) is laid with its (110) face on Si(110), and its [0 0 1] direction along the semiconductor's [0 0 1]. The semiconductor has r²SCAN's own lattice, and the contact is strained to fit it, by +2.4% both along that direction and across it. That leaves it under a mean tension of 4.4 GPa, which a relaxed film lacks. That stress lowers a dopant's energy inside the contact by about 0.14 eV for each 5 Å³ that it adds, and does the opposite for one that shrinks the crystal. The Si ends in a plane of 6 Si. The next plane has 6 Si and 3 Co, and the one over it 6 Si and 3 Co. The bonds from the semiconductor to the contact, up to 1.2 times the sum of the covalent radii, are 3 Si–Si of 2.34 Å and 3 Si–Co of 2.32 Å. The slab has 29 Å of the semiconductor under 15 Å of the contact. The contact's far face is held on the strained crystal's sites, and is bare. Hydrogen closes every bond of the semiconductor's far face. The learned potential PET-MAD searched over where each crystal ends and how the two lie, with single atoms of Co and Si added or removed, and r²SCAN relaxed 7 of its lowest structures. The lowest of those was taken. Short anneals with that potential then found no lower arrangement of the same atoms. The search may have missed a lower structure, and kept only abrupt ones, so any mixing or further reaction of the two crystals is left out. The structure wasn't compared with a measured one.", "definitions": "The segregation energy is that of the cell with Ge on the lowest site found at the interface, less that with it on the lowest found in one side's interior, both in place of Si. It is negative where the dopant prefers the interface, which reaches from about 5.1 Å under the boundary to 3.7 Å over it. The boundary is the height at which Si, below, meets CoSi₂. The energies in sites count from that lowest site at the interface. Every cell is neutral and has one dopant, so in an interior too the dopants form a sheet. Its carriers can pass to the other side, 1 to 2 nm away, so that reference isn't a bulk crystal's at a set Fermi level. The shift is the doped cell's barrier for electrons less the clean cell's, from the electrostatic potential at the deep atoms of each side, so that it includes any band bending in the first 1 to 2 nm. The barrier for holes changes by as much the other way. A barrier lies between the Fermi level and a band edge of bulk Si, and is negative where the Fermi level is in that band. Ge was also tried in place of Co or as an interstitial, with DFT only where the potential put that near the lowest. Sites that replace different atoms are compared at the chemical potentials that the crystals Si and CoSi₂ set.", "warnings": ["In r²SCAN the fit leaves CoSi₂ under a mean tension of 4.4 GPa, which can move a misfitting dopant's energy there by tenths of an eV from a relaxed film's."], "dopant_density_in_1e14_per_cm2": 1.59, "segregation_energy_eV": {"from the interior of Si": {"r2SCAN": -0.01, "HSE06": -0.01}, "from the interior of CoSi₂": {"r2SCAN": -0.67, "HSE06": -0.61}}, "electron_barrier_shift_eV": {"r2SCAN": 0.0, "HSE06": 0.0}, "lowest_site_at_the_interface": {"relaxed_in": "r2SCAN", "place": "the third atomic layer of Si", "sort": "in place of Si", "height_over_the_boundary_A": -4.8, "neighbours": "4 Si at 2.39 to 2.40 Å", "replaces_atom": 86}, "partition_energy_eV": {"inside CoSi₂ less inside Si": {"r2SCAN": 0.66, "HSE06": 0.6}}, "barriers_eV": {"r2SCAN": {"clean": {"for electrons": 0.33, "for holes": 0.45}, "doped": {"for electrons": 0.33, "for holes": 0.45}}, "HSE06": {"clean": {"for electrons": 0.45, "for holes": 0.7}, "doped": {"for electrons": 0.45, "for holes": 0.7}}}, "at_a_lower_density_in_r2SCAN": {"dopant_density_in_1e14_per_cm2": 0.8, "segregation_energy_eV": {"from the interior of Si": -0.01, "from the interior of CoSi₂": -0.67}, "electron_barrier_shift_eV": 0.0, "neighbours_at_the_interface": "4 Si at 2.39 to 2.40 Å"}, "sites": [{"relaxed_in": "r2SCAN", "place": "the interior of Si", "sort": "in place of Si", "height_over_the_boundary_A": -16.4, "neighbours": "4 Si at 2.39 Å", "replaces_atom": 45, "counts_as_the_interface": false, "energy_eV": {"r2SCAN": 0.01, "HSE06": 0.01}}, {"relaxed_in": "r2SCAN", "place": "the fifth atomic layer of Si", "sort": "in place of Si", "height_over_the_boundary_A": -8.7, "neighbours": "4 Si at 2.39 to 2.40 Å", "replaces_atom": 54, "counts_as_the_interface": false, "energy_eV": {"r2SCAN": 0.01}}, {"relaxed_in": "r2SCAN", "place": "the third atomic layer of Si", "sort": "in place of Si", "height_over_the_boundary_A": -4.9, "neighbours": "4 Si at 2.38 to 2.39 Å", "replaces_atom": 85, "counts_as_the_interface": true, "energy_eV": {"r2SCAN": 0.01}, "electron_barrier_shift_eV": {"r2SCAN": -0.01}}, {"relaxed_in": "r2SCAN", "place": "the third atomic layer of Si", "sort": "in place of Si", "height_over_the_boundary_A": -4.8, "neighbours": "4 Si at 2.39 to 2.40 Å", "replaces_atom": 86, "counts_as_the_interface": true, "energy_eV": {"r2SCAN": 0.0, "HSE06": 0.0}, "electron_barrier_shift_eV": {"r2SCAN": 0.0, "HSE06": 0.0}}, {"relaxed_in": "r2SCAN", "place": "the second atomic layer of Si", "sort": "in place of Si", "height_over_the_boundary_A": -3.0, "neighbours": "4 Si at 2.38 to 2.39 Å", "replaces_atom": 88, "counts_as_the_interface": true, "energy_eV": {"r2SCAN": 0.01}, "electron_barrier_shift_eV": {"r2SCAN": 0.0}}, {"relaxed_in": "r2SCAN", "place": "the second atomic layer of Si", "sort": "in place of Si", "height_over_the_boundary_A": -2.9, "neighbours": "4 Si at 2.39 to 2.41 Å", "replaces_atom": 87, "counts_as_the_interface": true, "energy_eV": {"r2SCAN": 0.0, "HSE06": 0.0}, "electron_barrier_shift_eV": {"r2SCAN": -0.02, "HSE06": -0.01}}, {"relaxed_in": "r2SCAN", "place": "the first atomic layer of Si", "sort": "in place of Si", "height_over_the_boundary_A": -1.1, "neighbours": "5 Si at 2.37 to 2.81 Å", "replaces_atom": 89, "counts_as_the_interface": true, "energy_eV": {"r2SCAN": 0.02}, "electron_barrier_shift_eV": {"r2SCAN": -0.02}}, {"relaxed_in": "r2SCAN", "place": "the interior of CoSi₂", "sort": "in place of Si", "height_over_the_boundary_A": 8.3, "neighbours": "4 Co at 2.35 to 2.37 Å", "replaces_atom": 134, "counts_as_the_interface": false, "energy_eV": {"r2SCAN": 0.67, "HSE06": 0.61}}, {"relaxed_in": "r2SCAN", "place": "the interior of CoSi₂", "sort": "in place of Co", "height_over_the_boundary_A": 10.1, "neighbours": "8 Si at 2.52 to 2.57 Å", "replaces_atom": 136, "counts_as_the_interface": false, "energy_eV": {"r2SCAN": 0.92}}], "change_in_an_electrons_potential_energy": {"about": "In r²SCAN, with the dopant on that lowest site: the median over the other atoms in slices of 4 Å, against the deep atoms of Si.", "height_over_the_boundary_A": [-30, -26, -21, -17, -13, -10, -6, -2, 2, 6, 10, 15], "eV": [0.0, 0.0, 0.0, 0.0, 0.0, 0.0, 0.0, 0.0, 0.0, 0.0, 0.0, 0.0]}, "structures": {"about": "Cartesian positions in Å, both relaxed in r²SCAN. The doped one has the lowest site at the interface, and began from PET-MAD's relaxed structure. Atoms count from 1.", "cell": [[3.8496, 5.4442, 0.0], [-7.6993, 5.4442, 0.0], [0.0, 0.0, 59.6673]], "boundary_z": 37.56, "held_atoms": [1, 2, 3, 4, 13, 14, 15, 16, 25, 26, 27, 28, 37, 38, 39, 40, 41, 42, 142, 143, 144, 145, 146, 147, 160, 161, 162, 163, 164, 165, 178, 179, 180, 181, 182, 183], "clean": ["Si -1.931 8.171 7.786", "Si -3.855 4.066 7.786", "Si -3.855 5.439 9.695", "Si -1.931 6.798 9.695", "Si -1.931 8.159 11.618", "Si -3.856 4.076 11.617", "Si -3.856 5.435 13.541", "Si -1.931 6.797 13.541", "Si -1.932 8.156 15.465", "Si -3.856 4.073 15.465", "Si -3.857 5.433 17.390", "Si -1.932 6.794 17.390", "Si 1.919 2.726 7.786", "Si -3.856 9.510 7.786", "Si 3.844 5.439 9.695", "Si -5.780 6.798 9.695", "Si 1.919 2.715 11.618", "Si -3.856 9.520 11.617", "Si 3.843 5.435 13.541", "Si -5.781 6.797 13.541", "Si 1.918 2.712 15.465", "Si -3.856 9.518 15.465", "Si 3.842 5.433 17.390", "Si -5.782 6.794 17.390", "Si -1.930 2.726 7.786", "Si -0.006 4.066 7.786", "Si -0.006 5.439 9.695", "Si 1.919 6.798 9.695", "Si -1.931 2.715 11.617", "Si -0.006 4.075 11.617", "Si -0.007 5.435 13.541", "Si 1.918 6.797 13.540", "Si -1.932 2.712 15.465", "Si -0.007 4.073 15.465", "Si -0.007 5.433 17.390", "Si 1.918 6.794 17.390", "H -1.930 7.303 6.570", "H -3.856 4.933 6.570", "H -5.779 7.303 6.570", "H -3.856 10.378 6.570", "H -1.930 1.859 6.569", "H -0.006 4.934 6.570", "Si -1.933 8.154 19.315", "Si -3.857 4.071 19.314", "Si -3.858 5.431 21.239", "Si -1.933 6.792 21.240", "Si -1.933 8.152 23.165", "Si -3.858 4.069 23.162", "Si -3.859 5.429 25.087", "Si -1.934 6.790 25.090", "Si -1.934 8.149 27.016", "Si -3.859 4.066 27.010", "Si -3.859 5.426 28.933", "Si -1.934 6.787 28.943", "Si -1.935 8.147 30.871", "Si -3.859 4.063 30.853", "Si 1.917 2.710 19.315", "Si -3.857 9.515 19.314", "Si 3.841 5.431 21.239", "Si -5.782 6.792 21.240", "Si 1.916 2.708 23.165", "Si -3.858 9.513 23.162", "Si 3.841 5.429 25.087", "Si -5.783 6.790 25.090", "Si 1.915 2.705 27.016", "Si -3.859 9.511 27.010", "Si 3.840 5.426 28.933", "Si -5.784 6.787 28.943", "Si 1.915 2.703 30.871", "Si -3.859 9.507 30.853", "Si -1.933 2.710 19.315", "Si -0.008 4.071 19.314", "Si -0.008 5.431 21.239", "Si 1.917 6.792 21.240", "Si -1.933 2.708 23.165", "Si -0.008 4.069 23.162", "Si -0.009 5.429 25.087", "Si 1.916 6.790 25.090", "Si -1.934 2.705 27.016", "Si -0.009 4.066 27.010", "Si -0.010 5.426 28.933", "Si 1.915 6.787 28.943", "Si -1.935 2.703 30.871", "Si -0.010 4.063 30.853", "Si -3.861 5.427 32.769", "Si -1.935 6.786 32.802", "Si -1.937 8.145 34.738", "Si -3.861 4.051 34.671", "Si -3.864 5.401 36.583", "Si -1.937 6.866 36.732", "Si -3.852 9.702 38.624", "Co -1.927 8.334 38.517", "Si -3.853 7.217 38.647", "Co -3.852 5.763 40.330", "Si -5.778 4.417 40.329", "Si -5.775 7.059 40.430", "Co -1.929 8.495 42.187", "Si -3.858 7.157 42.209", "Si -3.851 9.812 42.200", "Si 3.839 5.427 32.769", "Si -5.785 6.786 32.802", "Si 1.913 2.701 34.737", "Si -3.861 9.495 34.671", "Si -3.865 10.845 36.583", "Si -5.787 6.866 36.732", "Si -0.002 4.258 38.624", "Co 1.922 2.890 38.517", "Si -0.003 1.773 38.647", "Co -0.002 0.319 40.330", "Si 1.921 4.417 40.329", "Si -1.925 1.615 40.430", "Co 1.920 3.050 42.187", "Si -0.008 1.713 42.209", "Si -0.002 4.367 42.200", "Si -0.011 5.427 32.769", "Si 1.914 6.786 32.802", "Si -1.937 2.701 34.737", "Si -0.012 4.051 34.671", "Si -0.015 5.401 36.582", "Si -1.938 1.421 36.732", "Si -3.852 4.258 38.624", "Co -1.927 2.890 38.517", "Si -0.003 7.217 38.647", "Co -0.002 5.763 40.330", "Si -1.928 4.417 40.329", "Si -1.926 7.059 40.430", "Co -1.929 3.050 42.187", "Si -0.008 7.157 42.209", "Si -3.851 4.367 42.200", "Co -0.007 5.763 44.041", "Si -1.934 4.454 44.033", "Si -1.929 7.079 44.030", "Co -1.931 3.039 45.856", "Si -0.009 7.176 45.861", "Si -3.854 4.348 45.863", "Co -0.009 5.762 47.708", "Si -1.936 4.451 47.682", "Si -1.931 7.069 47.681", "Co -1.935 3.035 49.510", "Si -0.013 7.189 49.512", "Si -3.857 4.328 49.501", "Co -0.012 5.755 51.332", "Si -1.937 4.436 51.332", "Si -1.937 7.074 51.332", "Co -1.938 3.033 53.167", "Si -0.013 7.158 53.167", "Si -3.863 4.352 53.167", "Co -0.007 0.319 44.040", "Si 1.915 4.454 44.033", "Si -1.929 1.635 44.030", "Co 1.919 3.039 45.857", "Si -0.008 1.732 45.861", "Si -0.005 4.348 45.863", "Co -0.009 0.318 47.708", "Si 1.913 4.451 47.682", "Si -1.931 1.625 47.681", "Co 1.914 3.035 49.510", "Si -0.013 1.745 49.512", "Si -0.007 4.328 49.501", "Co -0.012 0.311 51.332", "Si 1.913 4.436 51.332", "Si -1.937 1.630 51.332", "Co 1.912 3.033 53.167", "Si -0.013 1.714 53.167", "Si -0.013 4.352 53.167", "Co -3.856 5.763 44.041", "Si -5.784 4.454 44.033", "Si -5.779 7.079 44.030", "Co -1.931 8.483 45.856", "Si -3.858 7.176 45.861", "Si -3.855 9.793 45.863", "Co -3.858 5.762 47.708", "Si -5.786 4.451 47.682", "Si -5.780 7.069 47.681", "Co -1.935 8.480 49.510", "Si -3.863 7.190 49.512", "Si -3.857 9.772 49.501", "Co -3.862 5.755 51.332", "Si -5.787 4.436 51.332", "Si -5.787 7.074 51.332", "Co -1.938 8.477 53.167", "Si -3.863 7.158 53.167", "Si -3.863 9.796 53.167"], "doped": ["Si -1.931 8.171 7.758", "Si -3.855 4.066 7.758", "Si -3.855 5.439 9.666", "Si -1.931 6.798 9.667", "Si -1.931 8.159 11.590", "Si -3.856 4.076 11.589", "Si -3.856 5.435 13.513", "Si -1.931 6.797 13.513", "Si -1.931 8.156 15.438", "Si -3.856 4.074 15.438", "Si -3.856 5.433 17.363", "Si -1.931 6.795 17.363", "Si 1.919 2.726 7.758", "Si -3.855 9.510 7.758", "Si 3.844 5.439 9.667", "Si -5.780 6.798 9.667", "Si 1.919 2.715 11.590", "Si -3.856 9.520 11.589", "Si 3.843 5.435 13.514", "Si -5.780 6.797 13.513", "Si 1.918 2.712 15.439", "Si -3.856 9.518 15.438", "Si 3.843 5.433 17.364", "Si -5.781 6.795 17.364", "Si -1.930 2.726 7.758", "Si -0.006 4.066 7.758", "Si -0.006 5.439 9.667", "Si 1.919 6.798 9.666", "Si -1.931 2.715 11.589", "Si -0.006 4.076 11.589", "Si -0.006 5.435 13.514", "Si 1.919 6.797 13.513", "Si -1.931 2.712 15.439", "Si -0.006 4.074 15.438", "Si -0.006 5.433 17.364", "Si 1.919 6.795 17.364", "H -1.930 7.303 6.541", "H -3.856 4.933 6.541", "H -5.779 7.303 6.542", "H -3.856 10.378 6.541", "H -1.930 1.859 6.541", "H -0.006 4.934 6.541", "Si -1.932 8.154 19.288", "Si -3.856 4.071 19.288", "Si -3.857 5.431 21.213", "Si -1.932 6.793 21.213", "Si -1.932 8.152 23.138", "Si -3.857 4.069 23.138", "Si -3.857 5.429 25.062", "Si -1.932 6.791 25.062", "Si -1.932 8.150 26.987", "Si -3.857 4.067 26.986", "Si -3.855 5.427 28.909", "Si -1.932 6.787 28.912", "Si -1.935 8.160 30.825", "Si -3.857 4.062 30.829", "Si 1.918 2.710 19.290", "Si -3.856 9.516 19.289", "Si 3.843 5.431 21.214", "Si -5.781 6.792 21.215", "Si 1.917 2.707 23.141", "Si -3.857 9.513 23.139", "Si 3.842 5.428 25.064", "Si -5.782 6.790 25.067", "Si 1.917 2.705 26.995", "Si -3.857 9.511 26.988", "Si 3.839 5.429 28.911", "Si -5.781 6.785 28.921", "Si 1.921 2.697 30.851", "Si -3.860 9.513 30.832", "Si -1.932 2.710 19.290", "Si -0.006 4.072 19.289", "Si -0.007 5.431 21.214", "Si 1.918 6.793 21.215", "Si -1.932 2.708 23.141", "Si -0.007 4.069 23.139", "Si -0.007 5.429 25.064", "Si 1.918 6.790 25.067", "Si -1.933 2.706 26.994", "Si -0.007 4.067 26.989", "Si -0.007 5.426 28.914", "Si 1.916 6.790 28.921", "Si -1.932 2.700 30.855", "Si -0.003 4.057 30.833", "Si -3.885 5.406 32.756", "Ge -1.933 6.786 32.793", "Si -1.937 8.164 34.761", "Si -3.858 4.053 34.671", "Si -3.861 5.407 36.578", "Si -1.935 6.868 36.737", "Si -3.853 9.712 38.620", "Co -1.928 8.342 38.516", "Si -3.854 7.225 38.644", "Co -3.853 5.772 40.328", "Si -5.779 4.426 40.327", "Si -5.776 7.068 40.427", "Co -1.930 8.502 42.185", "Si -3.859 7.164 42.208", "Si -3.852 9.819 42.197", "Si 3.843 5.426 32.756", "Si -5.786 6.786 32.789", "Si 1.920 2.697 34.730", "Si -3.863 9.504 34.668", "Si -3.867 10.855 36.577", "Si -5.785 6.869 36.729", "Si -0.003 4.267 38.620", "Co 1.921 2.897 38.513", "Si -0.005 1.783 38.645", "Co -0.004 0.328 40.327", "Si 1.920 4.424 40.325", "Si -1.927 1.623 40.428", "Co 1.919 3.057 42.185", "Si -0.009 1.720 42.208", "Si -0.002 4.375 42.197", "Si 0.017 5.405 32.756", "Si 1.922 6.784 32.789", "Si -1.934 2.700 34.727", "Si -0.004 4.046 34.667", "Si -0.013 5.405 36.574", "Si -1.938 1.430 36.730", "Si -3.852 4.267 38.622", "Co -1.929 2.898 38.515", "Si -0.004 7.226 38.646", "Co -0.003 5.771 40.328", "Si -1.930 4.425 40.327", "Si -1.926 7.067 40.428", "Co -1.930 3.057 42.186", "Si -0.009 7.164 42.208", "Si -3.852 4.374 42.198", "Co -0.007 5.769 44.039", "Si -1.935 4.460 44.032", "Si -1.930 7.085 44.027", "Co -1.932 3.044 45.855", "Si -0.009 7.180 45.860", "Si -3.855 4.353 45.861", "Co -0.009 5.766 47.707", "Si -1.937 4.454 47.681", "Si -1.931 7.072 47.679", "Co -1.935 3.037 49.509", "Si -0.014 7.191 49.512", "Si -3.857 4.329 49.500", "Co -0.012 5.755 51.332", "Si -1.937 4.436 51.332", "Si -1.937 7.074 51.332", "Co -1.938 3.033 53.167", "Si -0.013 7.158 53.167", "Si -3.863 4.352 53.167", "Co -0.007 0.325 44.039", "Si 1.914 4.459 44.032", "Si -1.930 1.641 44.028", "Co 1.918 3.044 45.855", "Si -0.009 1.736 45.860", "Si -0.005 4.353 45.861", "Co -0.009 0.321 47.707", "Si 1.913 4.454 47.681", "Si -1.931 1.628 47.679", "Co 1.914 3.037 49.509", "Si -0.014 1.747 49.512", "Si -0.007 4.329 49.500", "Co -0.012 0.311 51.332", "Si 1.913 4.436 51.332", "Si -1.937 1.630 51.332", "Co 1.912 3.033 53.167", "Si -0.013 1.714 53.167", "Si -0.013 4.352 53.167", "Co -3.857 5.769 44.038", "Si -5.785 4.459 44.032", "Si -5.779 7.085 44.027", "Co -1.932 8.488 45.855", "Si -3.859 7.180 45.860", "Si -3.855 9.797 45.861", "Co -3.859 5.765 47.707", "Si -5.786 4.454 47.681", "Si -5.781 7.072 47.679", "Co -1.935 8.481 49.509", "Si -3.863 7.191 49.512", "Si -3.857 9.774 49.500", "Co -3.862 5.755 51.332", "Si -5.787 4.436 51.332", "Si -5.787 7.074 51.332", "Co -1.938 8.477 53.167", "Si -3.863 7.158 53.167", "Si -3.863 9.796 53.167"]}, "run_times": ["r²SCAN relaxation in our DFT code, 22 runs (183 to 366 atoms): 172 to 497 s each on 16 vCPUs (AMD EPYC).", "search of the dopant's sites with the learned potential PET-MAD (183 atoms): 749 s on 16 vCPUs (AMD EPYC).", "r²SCAN single point in our DFT code, 28 runs (2 to 183 atoms): 3 to 1,102 s each on 16 vCPUs (AMD EPYC).", "HSE06 single point in our DFT code, 10 runs (183 atoms): 248 to 519 s each on 32 vCPUs (AMD EPYC).", "r²SCAN relaxation in our DFT code, 3 runs (366 atoms): 342 to 382 s each on 32 vCPUs (AMD EPYC).", "r²SCAN single point in our DFT code, 4 runs (366 atoms): 238 to 508 s each on 32 vCPUs (AMD EPYC).", "r²SCAN band edges of a bulk crystal in our DFT code, 2 runs (2 atoms): 5 s each on 16 vCPUs (AMD EPYC).", "HSE06 band edges of a bulk crystal in our DFT code (2 atoms): 7 s on 16 vCPUs (AMD EPYC)."]}